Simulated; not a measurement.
{"formula": "Na2CeAcTe4", "space_group": "P2/m", "property": "magnetic ground state among collinear orders", "method": {"name": "r²SCAN+rVV10", "program": "dft", "known_error": "On compounds of Ce, Yb and the actinides in our tests, it told rightly whether a magnet has a net moment or is an antiferromagnet in 29 of 41, and gave moments to 30 of 43 that have no magnetic order."}, "notes": ["The moments are spins alone, and a site's is that within a sphere whose radius is about 0.4 of its atom's shortest bond.", "The values with spin–orbit coupling rest on a further run, with no atom moved and the spins started along c. All the others leave it out. A small change in Ce's spin doesn't show that the coupling matters little.", "r²SCAN leaves the 4f electron of trivalent Ce at the Fermi level, which can make an insulator a metal. A partly filled 4f shell has several states in r²SCAN, and a calculation can end in one that is up to 0.1 eV per atom above the lowest.", "The moment on Ce is the spin alone, without the orbital moment, which opposes the spin and is usually larger."], "caution": "Some of these results are doubtful; see the notes after them.", "values": {"magnetic_order": "antiferromagnetic", "kind_of_order_is_decided_in_this_method": true, "net_moment_μB_per_formula_unit": 0.0, "site_moments_μB": {"Ce": [1.05, -1.05]}, "with_spin_orbit": {"sizes_of_spin_moments_μB": {"Ce": 1.04}}, "without_it_on_the_same_k_points": {"sizes_of_spin_moments_μB": {"Ce": 1.05}}, "list_of_orders": [{"order": "the ground state's order (spins opposed in all of the Ce–Ce pairs at 4.66 Å, none at 7.89 Å and none at 8.08 Å)", "energy_meV_per_magnetic_atom": -0.7}, {"order": "spins opposed in all of the Ce–Ce pairs at 4.66 Å, none at 7.89 Å and all at 8.08 Å", "energy_meV_per_magnetic_atom": -0.7}, {"order": "spins opposed in all of the Ce–Ce pairs at 4.66 Å, all at 7.89 Å and none at 8.08 Å", "energy_meV_per_magnetic_atom": -0.7}, {"order": "spins opposed in all of the Ce–Ce pairs at 4.66 Å, all at 7.89 Å and all at 8.08 Å", "energy_meV_per_magnetic_atom": -0.5}, {"order": "parallel spins", "energy_meV_per_magnetic_atom": 0}]}, "structure": {"cell": {"a": 7.892, "b": 4.663, "c": 8.082, "beta": 110.01}, "sites": [["Na", "1a", 0, 0, 0], ["Na", "1f", 0, 0.5, 0.5], ["Ce", "1e", 0.5, 0.5, 0], ["Ac", "1g", 0.5, 0, 0.5], ["Te", "2m", 0.2545, 0, 0.7597], ["Te", "2n", 0.249, 0.5, 0.2406]], "relaxed_in": "r²SCAN+rVV10", "starting_structure": "a calculated one from the Alexandria database"}, "ground_state": {"method": "r²SCAN+rVV10", "program": "dft", "energy_above_hull_meV_per_atom": 4}, "notes_on_the_results": {"notes": ["By their coarse meshes of k-points, the list's energies can be several meV off.", "The lowest orders that were compared lie within 1 meV per magnetic atom of each other, so in this method the crystal would order only below about 10 K, if at all, unless other pairs of spins couple more strongly.", "Spins are opposed in all of the Ce–Ce pairs at 4.66 Å. The spins form alternating (010) layers, 4.7 Å apart.", "This is the lowest state found from nine collinear starts. The list's distances and energies, per Ce, are from rougher runs with fewer k-points, on the structure relaxed from parallel spins. With the full k-points, and relaxed only where that promised a gain, this state lies 0.8 meV per Ce below parallel spins. Relaxing this order promised next to no gain, so its structure is the one to which the parallel start relaxed. The list leaves out further states, from −0.2 up.", "Beside the open 4f shell of trivalent Ce, the gap in r²SCAN+rVV10 usually opens at the 4f levels, and one of this size was typically a third of HSE06's in our tests."]}}